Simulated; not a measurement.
{"formula": "YAu3F12", "space_group": "R-3c", "property": "band gap", "method": {"name": "HSE06, without phonons or spin–orbit coupling, but for the values that name the coupling", "program": "dft", "known_error": "In our one test on a compound with trivalent Cu, Ag or Au, the mixed-valent AgO, HSE06's gap was a few tenths of an eV narrower than the measured one, though it often overstates other metals' gaps between d levels."}, "notes": ["If this gap lies between the filled and the empty d levels of Au, excitations within that shell can absorb light far below it.", "The change that spin–orbit coupling makes to the gap is from HSE06 made self-consistent with it.", "HSE06's band edges weren't searched for again with the coupling, so its gap with that may really be narrower."], "caution": "The crystal's structure or ground state is in some doubt; see the notes after the results.", "structure": {"cell": {"a": 10.261, "c": 16.02}, "sites": [["Y", "6a", 0, 0, 0.25], ["Au", "18e", 0.4143, 0, 0.25], ["F", "18e", 0.2239, 0, 0.25], ["F", "18e", 0.5998, 0, 0.25], ["F", "36f", 0.0138, 0.1593, 0.8563]], "relaxed_in": "r²SCAN", "starting_structure": "a guess, made by putting other elements into another crystal's structure, and relaxing or resizing it with learned potentials"}, "values": {"band_gap_eV": 4.3, "gap_type": "direct", "valence_top_at": "Γ", "conduction_bottom_at": "Γ", "least_direct_gap_eV": 4.3, "band_gap_with_spin_orbit_eV": 4.2, "least_direct_gap_with_spin_orbit_eV": 4.2}, "ground_state": {"method": "r²SCAN", "program": "dft", "energy_above_hull_meV_per_atom": 3, "band_gap_eV": 2.61, "band_gap_with_spin_orbit_eV": 2.5, "magnetic_order": "none"}, "notes_on_the_results": {"notes": ["In hindsight, the test on AgO probably shows no error of HSE06's.", "The remaining notes are on the crystal's structure and ground state.", "The ground state's band edges weren't searched for again with spin–orbit coupling, so its gap with that may be too wide."]}, "run_times": {"this_property": ["HSE06 single point with band energies (32 atoms, 3×3×3 k-mesh, bands at 5 k-points): 46 s on 16 vCPUs (AMD EPYC).", "HSE06 single point (32 atoms, 9 k-points): 12 s on 16 vCPUs (AMD EPYC).", "HSE06+SOC single point (32 atoms, 9 k-points): 70 s on 32 vCPUs (AMD EPYC).", "Together these used 53 vCPU-minutes."]}}